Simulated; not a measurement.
{"formula": "Cs3Fe2Cl9", "space_group": "P6_3/mmc", "property": "effective masses", "method": {"name": "r²SCAN+U+rVV10 without spin–orbit coupling or phonons, as the bare bands' conductivity masses, averaged over each edge's carriers at 300 K", "program": "The DFT code and BoltzTraP2 26.3.1"}, "notes": ["A carrier's mass is the harmonic mean over directions.", "The distance to the next band is the least at one k-point, among the states within 0.1 eV of the edge.", "The masses are averaged over magnetic domains.", "The moments are held in their order, which a real crystal may have lost at 300 K. Another order, even of nearly the same energy, can halve or double a heavy mass.", "Values are capped at 50 mₑ. A heavier mass is only rough, and the interpolation's noise can make it far too light.", "These masses can depend strongly on the U, and with the same U two codes differed by a quarter in one of our tests. Real carriers in such a crystal may hop as small polarons, which are left out.", "The remaining notes are on the crystal's structure and ground state.", "In our tests on five chlorides and bromides, the gap in r²SCAN with a U was up to 1.5 eV too narrow.", "r²SCAN+U+rVV10 can choose the wrong magnetic order, or give one to a crystal that really has none."], "caution": "Some of these results are doubtful; see the notes after them.", "structure": {"cell": {"a": 7.195, "c": 17.697}, "sites": [["Cs", "2b", 0, 0, 0.25], ["Cs", "4f", "1/3", "2/3", 0.0816], ["Fe", "4f", "1/3", "2/3", 0.6545], ["Cl", "6h", 0.5154, 0.0308, 0.25], ["Cl", "12k", 0.1746, 0.3492, 0.5891]], "relaxed_in": "r²SCAN+U+rVV10 (U = 2.5 eV on Fe)", "starting_structure": "a measured one from the Crystallography Open Database"}, "values": {"electron_mass_mₑ": 28, "electron_masses_by_direction_mₑ": {"in the ab plane": 30, "along c": 25}, "electron_density_of_states_mass_mₑ": 10, "effective_density_of_conduction_states_at_300_K_per_cm3": 7.9e+20, "distance_to_the_next_conduction_band_of_its_spin_eV": 0.0, "hole_mass_mₑ": 3.3, "hole_masses_by_direction_mₑ": {"in the ab plane": 2.2, "along c": "over 50"}, "hole_density_of_states_mass_mₑ": 5.0, "effective_density_of_valence_states_at_300_K_per_cm3": 2.8e+20, "distance_to_the_next_valence_band_of_its_spin_eV": 0.0}, "ground_state": {"method": "r²SCAN+U+rVV10", "program": "dft", "energy_above_hull_meV_per_atom": 0, "magnetic_order": "antiferromagnetic"}, "notes_on_the_results": {"notes": ["Holes: 2.23 mₑ in the ab plane and 69 along c, with a harmonic mean of 3.29. Their density-of-states mass, with all bands and valleys, is 5.04 mₑ. At the edge's own wavevector, the next band of its spin lies 0.01 eV lower. Among the states within 0.1 eV of the edge, that vertical distance falls to zero.", "The magnetic cell is twice as large as the crystal's primitive cell. That folds the bands, so the next band can be the same one, brought from another wavevector."], "on_the_method": {"known_error": "We have no test on magnets or on bands as narrow as its electrons' and holes', whose masses depend strongly on the functional and the U, and whose real carriers often hop as small polarons."}}, "run_times": {"this_property": ["r²SCAN+U+rVV10 single point with band energies, 7 runs (56 atoms, 54 k-points, spin-polarised): from 91 s (bands at 12 k-points) to 11 min (bands at 160 k-points) on 16 vCPUs (AMD EPYC), summing to 42 min.", "BoltzTraP2, band interpolation and Boltzmann transport (56 atoms, 90 bands, 113 irreducible k-points): 9 s on 4 vCPUs (AMD EPYC).", "Together these used 11 vCPU-hours."]}}